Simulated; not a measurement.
{"fragment": "HfNF", "formula": "HfNF", "face": "HfN(100)", "about": "Part of a network of reactions for the thermal atomic layer deposition of HfN on itself. The slab was cut from the crystal at rev-vdW-DF2's lattice (a = 4.529 Å), and is 6.9 Å thick, with its lowest 50% of atoms held and Hf and N outermost. In rev-vdW-DF2 it had the lowest surface energy of 6 endings with the film's own formula, of 6 low-index faces that aren't polar, each in its smallest cell. In rev-vdW-DF2's tests of this slab with Cl, CO and an adatom, a finer k-mesh than the energies' moved an energy of adsorption by up to 0.02 eV (1.1%), a wider cell (where the site was the same) by 0.01 eV (0.6%), and more held layers by 0.07 eV (3.0%), where the percentages are of those energies' mean size. Its low work function can bring the program's warning of density in the vacuum, but 7.5 Å more vacuum moved the energies of NH₃, NH₂ and Br by at most 0.001 eV (0.1% of their binding). Vibrations are taken on a rigid slab, so by the reduced mass the stretch of a bond to one of its N, other than H's, can be a quarter or more too low.", "method": "Plane-wave PAW DFT. rev-vdW-DF2 made the structures and vibrations, from starts that learned potentials proposed, and r²SCAN+rVV10, optB88-vdW and RPBE are single points on those structures. optB88-vdW is close kin to rev-vdW-DF2, so their agreement shows little, and RPBE has no dispersion, so it binds large fragments too weakly. A star marks what is adsorbed. Each fragment is alone in its cell on a clean face, where a film that grows is crowded and rough. Energies are electronic, with no zero-point energy unless they say so. The slab is Hf40N40, with its lowest 40 atoms held, in a cell of 1.03 nm² by 25 Å, with a dipole correction. Its k-mesh is 2×2 shifted for structures and 3×3 for energies, which are extrapolated from a Gaussian smearing of 0.2 eV. Each energy had a search for lower electronic states. rev-vdW-DF2's also tested for a magnet, and the other methods have spin only where it found one. Free molecules and solids were relaxed in rev-vdW-DF2 too, in cells and meshes of their own, and each method has one cutoff for them and the slab. Atoms count as bonded within 1.22 times the sum of their covalent radii plus 0.1 Å, and hollows of different stacking aren't told apart. Wavenumbers are with the slab held still, so by the reduced mass the stretch of a bond to one of its atoms is too low, by up to about half where that atom is much the lighter.", "search": "The learned potential PET-MAD relaxed 112 starts, which were made by docking it at random sites. It then tried 64 changes to the lowest. Another learned potential relaxed 144 more starts. DFT relaxed 2 of the proposed structures.", "known_errors": ["Against 9 binding energies of H, O and small molecules on Ru, Rh and Ir, derived from measurements, the mean absolute error was 0.33 eV (29% of the mean size) in rev-vdW-DF2, 0.49 (43%) in r²SCAN+rVV10, 0.33 (29%) in optB88-vdW and 0.29 (25%) in RPBE. In rev-vdW-DF2, all of them were too strong. RPBE's error is mostly that of NH₃ and two alkanes, which it binds too weakly or not at all. In rev-vdW-DF2, 7 differences between them of over 0.2 eV (0.61 on average) were 25% off, and 100% had the right sign. So rev-vdW-DF2 missed our pass mark (0.2 eV and 25%, with differences under 50% off and 85% right in sign). Trends between faces are barely tested. No measured case had a halogen, a precursor or a large ligand, or was on Mo or a compound.", "In all 26 whole reactions that were checked against tabulated enthalpies (of metal halides, carbonyls and RuO₄), all four methods put the way from the gaseous precursor to the film too far uphill, by a mean 1.6 to 1.9 eV a molecule (47% to 57% of the mean size). Their spread doesn't show this error, and how it's shared among the steps is unknown.", "A random 75 early fragments were searched again, about three times as hard and from another seed. In rev-vdW-DF2 that found a state over 0.1 eV lower (3% of a mean formation energy) in 6 of them, by at most 0.8 eV. The larger ones among them had had about 50 to 65 starts on PET-MAD, where later ones have 112."], "formation_energy_eV": {"reaction": "Hf(solid) + HF(g) + NH3(g) → HfNF* + 2 H2(g)", "rev-vdW-DF2": -2.41, "r²SCAN+rVV10": -2.82, "optB88-vdW": -2.82, "RPBE": -1.78, "range": "1.04 eV, 42% of their mean size (0.41 eV without RPBE)", "signs": "agree"}, "in_rev-vdW-DF2": {"bonded": "Hf to 4 Hf and 1 N; F to 1 Hf; N to 1 Hf", "bonds_to_the_slab_Å": {"Hf1–N(s)": [2.1], "Hf1–Hf(s)": [2.99, 3.19, 3.19, 3.19], "F2–Hf(s)": [2.14], "N3–Hf(s)": [1.95]}, "own_bonds_Å": {"Hf1–F2": 2.2, "Hf1–N3": 1.92}, "bader_charge_e": -0.96, "bader_charges_e": {"Hf1": 1.33, "F2": -0.81, "N3": -1.47}, "work_function_eV": {"clean": 2.87, "with_it": 3.58}, "d_band_centre_of_the_bonded_atoms_when_clean_eV": 1.44, "largest_move_of_a_slab_atom_Å": 0.39, "wavenumbers_cm-1": "59 105 129 151 166 295 361 642 735", "poses_and_their_eV_above_it_on_the_structures_mesh": [["Hf to 4 Hf and 1 N; F to 1 Hf; N to 1 Hf", 0.0], ["Hf to 4 Hf and 1 N; N to 1 Hf", 0.45]], "structure_Å": "Hf1 0.00 0.00 2.10; F2 1.97 -0.98 2.10; N3 -1.72 0.86 2.15; Hf(s) 2.12 -1.07 -0.03; Hf(s) -1.05 -2.10 -0.06; Hf(s) 1.06 2.10 -0.06; Hf(s) -2.10 1.05 0.24; N(s) 0.03 -0.01 -0.01"}, "run_times": ["a search for a fragment's poses with the learned potential PET-MAD (83 atoms): 283 s on 16 vCPUs (Intel Xeon).", "relaxations with a learned potential, and not DFT (83 atoms): 17 s on one shared H100.", "rev-vdW-DF2 relaxation of a slab, 3 runs (80 to 83 atoms): 41 to 260 s each on 16 vCPUs (AMD EPYC).", "rev-vdW-DF2 single point on a slab, with a search for lower electronic states, 3 runs (80 to 83 atoms): 50 to 1,063 s each on 16 vCPUs (AMD EPYC, Intel Xeon).", "r²SCAN+rVV10 single point on a slab, with a search for lower electronic states, 2 runs (80 to 83 atoms): 185 to 896 s each on 16 vCPUs (AMD EPYC, Intel Xeon).", "optB88-vdW single point on a slab, with a search for lower electronic states, 2 runs (80 to 83 atoms): 68 to 78 s each on 16 vCPUs (AMD EPYC).", "RPBE single point on a slab, with a search for lower electronic states, 2 runs (80 to 83 atoms): 60 to 78 s each on 16 vCPUs (AMD EPYC, Intel Xeon).", "rev-vdW-DF2 force constants of an adsorbate by finite differences in the DFT code (83 atoms): 845 s on 16 vCPUs (Intel Xeon)."]}